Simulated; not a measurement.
{"formula": "Mg2MoPt9", "space_group": "P4/mmm", "property": "orbital make-up of the electronic states", "method": {"name": "r²SCAN, with Löwdin's projections of the states", "program": "our DFT code", "known_error": "In our tests on 61 crystals, our DFT code and VASP agreed within 0.05 eV on a centre and 1 point on a share nine times in ten, but another choice of orbitals often changes a share by 10 to 60% of itself, and typically moves a centre by 0.1 eV, or by 0.3 for an early metal's d and 0.7 for a metal's p."}, "notes": ["Our DFT code projects the states on free atoms' orbitals, made orthogonal by Löwdin's method, and our own script averages over energy, so counts and shares are approximate.", "A shell's centre is the mean energy of the middle 80% of its filled states, over all its element's atoms, and its marks are the means around their 10% and 90% points. Its count includes its share of the bonds, so a formally empty shell has one too.", "Energies are from the Fermi level, and states are counted down to −12 eV, or −17 for Mo 4d. A shell may have gaps between its marks, so its centre is a mean and needn't be a level. Weight in a distant band can pull a mark far out, and the centre too.", "Densities of states are of both spins, and are converged to about 5%, except beside narrow peaks and in dips. Those at the Fermi level are averaged over about 0.1 eV, so beside a steep edge they take in its tail.", "The rest of the states lies in shells that aren't named, such as most elements' outer s, or in no orbital, as between the atoms. Most metals' empty p shells aren't projected on, so their neighbours' counts and shares take in part of that weight.", "These states are calculated without spin–orbit coupling, which would split Pt 5d."], "caution": "The crystal's structure or ground state is in some doubt; see the notes after the results.", "structure": {"cell": {"a": 3.929, "c": 11.79}, "sites": [["Mg", "2g", 0, 0, 0.338], ["Mo", "1a", 0, 0, 0], ["Pt", "1c", 0.5, 0.5, 0], ["Pt", "2e", 0, 0.5, 0.5], ["Pt", "2h", 0.5, 0.5, 0.3329], ["Pt", "4i", 0, 0.5, 0.163]], "relaxed_in": "r²SCAN", "starting_structure": "a calculated one from the Alexandria database"}, "values": {"filled_shells": {"Mo 4d": {"electrons_per_atom": 5.1, "centre_eV": -3.57, "lower_mark_eV": -6.7, "upper_mark_eV": -0.5}, "Pt 5d": {"electrons_per_atom": 9.0, "centre_eV": -3.56, "lower_mark_eV": -6.0, "upper_mark_eV": -1.1}}, "states_at_the_fermi_level_per_eV_per_atom": 0.7, "mean_states_per_eV_per_atom_in_ranges_from_the_fermi_level": {"−1.5 to 0 eV": 0.81, "−0.3 to 0 eV": 0.77, "0 to 0.3 eV": 0.58, "0 to 1.5 eV": 0.58}, "shares_at_the_fermi_level_percent": {"Pt 5d": 78, "Mo 4d": 13, "the rest": 9}, "states_at_the_fermi_level_per_eV_per_atom_of_its_element": {"Mo 4d": 1.08, "Pt 5d": 0.73}}, "ground_state": {"method": "r²SCAN", "program": "our DFT code", "energy_above_hull_meV_per_atom": 0, "magnetic_order": "ferromagnetic", "kind_of_order_is_decided_in_this_method": false}, "notes_on_the_results": {"notes": ["Within 1.5 eV of the Fermi level the density of states, per eV and atom and averaged over about 0.1 eV, is highest (1.08) at the lower end of that range. Within 1.5 eV of the Fermi level it is lowest (0.40) at the upper end of that range.", "The remaining notes are on the crystal's structure and ground state.", "The magnetic order is undecided, since the lowest states are too close to rank with confidence. DFT often gives a metal weak moments that the real one lacks, so this one's may not be real."]}, "run_times": {"this_property": ["Our DFT code, r²SCAN single point with density of states, 2 runs (12 atoms, 1,734-point k-mesh for the density of states, spin-polarised): 46 s (243 k-points) and 65 s (980 k-points) on 16 vCPUs (AMD EPYC)."]}}